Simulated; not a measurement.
{"series": "A molecule breaks one of its bonds on a bare surface (the surface: bare RuAl(110))", "what_changes": "the etchant", "about": "These values are gathered from the members' own records, and the series may have further members that aren't given here. A pair of members is compared in the methods that have both. The methods disagree on it if two put it in opposite orders, each by more than any stated margin, and it's otherwise too close to tell if one is within that margin. Signs are counted likewise. A percentage is null where the mean size is within the margin. Agreement between methods doesn't show that they're right.", "quantities": [{"quantity": "the barrier from the lowest earlier minimum on the surface to the saddle, in eV", "methods_and_checks": ["Plane-wave PAW DFT on slabs in the DFT code, with no zero-point terms. A learned potential proposed the structures, r²SCAN+rVV10 converged them, and any other method is a single point on those. This sort of step hasn't been checked against measurements. Where 17 saddles from the same search were set against experiments, mostly for small molecules on silicon and metals, r²SCAN+rVV10's energy from the gas was off by 0.38 eV on average (70% of their mean size), and too low in 16. In a related check of 14 measured bonds of H, O, Cl and I atoms to metals, r²SCAN+rVV10 overbound by a mean 12% (28% in the four with a halogen), where RPBE erred by 5%. RPBE has no dispersion term, so can put a state that dispersion binds, as it does a large adsorbed molecule, far too high. The methods' agreement is therefore also counted without it."], "members": [{"member": "CCl₄", "note": "Its own record lists a doubt. Its path leads to CCl₃ (on 1 Ru) + Cl (on 1 Ru), in a form 2.19 eV above the lowest product found in r²SCAN+rVV10. The barrier to that one wasn't calculated.", "r²SCAN+rVV10": 0.16, "rev-vdW-DF2": 0.15, "RPBE": 0.09}, {"member": "CF₄", "note": "Its own record lists a doubt.", "r²SCAN+rVV10": 1.55, "rev-vdW-DF2": 1.37, "RPBE": 1.55}, {"member": "CHF₃", "note": "Its own record lists a doubt. ", "r²SCAN+rVV10": 1.35, "rev-vdW-DF2": 1.22, "RPBE": 1.38}, {"member": "CH₃Cl", "note": "Its own record lists a doubt.", "r²SCAN+rVV10": 0.75, "rev-vdW-DF2": 0.73, "RPBE": 0.74}, {"member": "CH₃F", "note": "Its own record lists a doubt. Its saddle is very loose, or another motion's. At its highest saddle the molecule is also losing an H, so that isn't the saddle of the named bond's plain splitting.", "r²SCAN+rVV10": 0.56, "rev-vdW-DF2": 0.51, "RPBE": 0.64}, {"member": "ClF₃", "note": "A path with no barrier was found."}, {"member": "Cl₂", "note": "A path with no barrier was found."}, {"member": "HBr", "note": "A path with no barrier was found."}, {"member": "HCl", "note": "A path with no barrier was found."}, {"member": "HF", "note": "Its own record lists a doubt.", "r²SCAN+rVV10": 0.25, "rev-vdW-DF2": 0.19, "RPBE": 0.3}, {"member": "NF₃", "note": "A path with no barrier was found."}, {"member": "SF₆", "note": "Its own record lists a doubt. Its path leads to F (on 1 Al) + SF₅ (on 2 Ru), in a form 2.99 eV above the lowest product found in r²SCAN+rVV10 (one with other fragments). The barrier to that one wasn't calculated.", "r²SCAN+rVV10": 0.31, "rev-vdW-DF2": 0.03, "RPBE": 0.26}, {"member": "XeF₂", "note": "A path with no barrier was found."}], "agreement": {"margin": 0.03, "all methods but RPBE": {"on_each_member's_sign": {"agree": 6, "disagree": 0, "too_close_to_tell": 1}, "on_each_pair's_order": {"agree": 19, "disagree": 2}}, "all methods": {"on_each_member's_sign": {"agree": 6, "disagree": 0, "too_close_to_tell": 1}, "on_each_pair's_order": {"agree": 19, "disagree": 2}}, "rev-vdW-DF2 against r²SCAN+rVV10": {"on_each_member's_sign": {"agree": 6, "disagree": 0, "too_close_to_tell": 1}, "on_each_pair's_order": {"agree": 19, "disagree": 2}, "mean_difference": -0.104, "mean_absolute_difference_as_percent_of_the_mean_size": 14.8, "mean_absolute_difference_in_changes_between_members_as_percent_of_their_mean_size": 17.8}, "RPBE against r²SCAN+rVV10": {"on_each_member's_sign": {"agree": 7, "disagree": 0}, "on_each_pair's_order": {"agree": 20, "disagree": 1}, "mean_difference": 0.00429, "mean_absolute_difference_as_percent_of_the_mean_size": 5.9, "mean_absolute_difference_in_changes_between_members_as_percent_of_their_mean_size": 10.1}}}, {"quantity": "the largest rise on the whole way from the reactants to the products, any desorption included, in eV", "methods_and_checks": ["Plane-wave PAW DFT on slabs in the DFT code, with no zero-point terms. A learned potential proposed the structures, r²SCAN+rVV10 converged them, and any other method is a single point on those. This sort of step hasn't been checked against measurements. Where 17 saddles from the same search were set against experiments, mostly for small molecules on silicon and metals, r²SCAN+rVV10's energy from the gas was off by 0.38 eV on average (70% of their mean size), and too low in 16. In a related check of 14 measured bonds of H, O, Cl and I atoms to metals, r²SCAN+rVV10 overbound by a mean 12% (28% in the four with a halogen), where RPBE erred by 5%. RPBE has no dispersion term, so can put a state that dispersion binds, as it does a large adsorbed molecule, far too high. The methods' agreement is therefore also counted without it."], "members": [{"member": "CCl₄", "note": "Its own record lists a doubt. Its path leads to CCl₃ (on 1 Ru) + Cl (on 1 Ru), in a form 2.19 eV above the lowest product found in r²SCAN+rVV10. The barrier to that one wasn't calculated.", "r²SCAN+rVV10": 0.16, "rev-vdW-DF2": 0.25, "RPBE": 0.1}, {"member": "CF₄", "note": "Its own record lists a doubt.", "r²SCAN+rVV10": 1.55, "rev-vdW-DF2": 1.37, "RPBE": 1.71}, {"member": "CHF₃", "note": "Its own record lists a doubt. ", "r²SCAN+rVV10": 1.35, "rev-vdW-DF2": 1.22, "RPBE": 1.56}, {"member": "CH₃Cl", "note": "Its own record lists a doubt.", "r²SCAN+rVV10": 0.75, "rev-vdW-DF2": 0.73, "RPBE": 0.74}, {"member": "CH₃F", "note": "Its own record lists a doubt. Its saddle is very loose, or another motion's. At its highest saddle the molecule is also losing an H, so that isn't the saddle of the named bond's plain splitting.", "r²SCAN+rVV10": 0.56, "rev-vdW-DF2": 0.51, "RPBE": 0.77}, {"member": "ClF₃", "note": "No saddle was found. Its own record lists a doubt.", "r²SCAN+rVV10": 0.0}, {"member": "Cl₂", "note": "No saddle was found. Its own record lists a doubt.", "r²SCAN+rVV10": 0.0}, {"member": "HBr", "note": "No saddle was found. Its own record lists a doubt.", "r²SCAN+rVV10": 0.0}, {"member": "HCl", "note": "A path with no barrier was found. The rise from the adsorbed complex is unknown."}, {"member": "HF", "note": "Its own record lists a doubt.", "r²SCAN+rVV10": 0.25, "rev-vdW-DF2": 0.19, "RPBE": 0.3}, {"member": "NF₃", "note": "No saddle was found. Its own record lists a doubt.", "r²SCAN+rVV10": 0.0}, {"member": "SF₆", "note": "Its own record lists a doubt. Its path leads to F (on 1 Al) + SF₅ (on 2 Ru), in a form 2.99 eV above the lowest product found in r²SCAN+rVV10 (one with other fragments). The barrier to that one wasn't calculated.", "r²SCAN+rVV10": 0.31, "rev-vdW-DF2": 0.03, "RPBE": 0.43}, {"member": "XeF₂", "note": "No saddle was found. Its own record lists a doubt.", "r²SCAN+rVV10": 0.0}], "agreement": {"margin": 0.03, "all methods but RPBE": {"on_each_member's_sign": {"agree": 6, "disagree": 0, "too_close_to_tell": 1}, "on_each_pair's_order": {"agree": 18, "disagree": 3}}, "all methods": {"on_each_member's_sign": {"agree": 6, "disagree": 0, "too_close_to_tell": 1}, "on_each_pair's_order": {"agree": 17, "disagree": 3, "too_close_to_tell": 1}}, "rev-vdW-DF2 against r²SCAN+rVV10": {"on_each_member's_sign": {"agree": 6, "disagree": 0, "too_close_to_tell": 1}, "on_each_pair's_order": {"agree": 18, "disagree": 3}, "mean_difference": -0.09, "mean_absolute_difference_as_percent_of_the_mean_size": 16.4, "mean_absolute_difference_in_changes_between_members_as_percent_of_their_mean_size": 22.2}, "RPBE against r²SCAN+rVV10": {"on_each_member's_sign": {"agree": 7, "disagree": 0}, "on_each_pair's_order": {"agree": 20, "disagree": 0, "too_close_to_tell": 1}, "mean_difference": 0.0971, "mean_absolute_difference_as_percent_of_the_mean_size": 16.6, "mean_absolute_difference_in_changes_between_members_as_percent_of_their_mean_size": 20.0}}}, {"quantity": "the saddle's energy from the gas, in eV", "methods_and_checks": ["Plane-wave PAW DFT on slabs in the DFT code, with no zero-point terms. A learned potential proposed the structures, r²SCAN+rVV10 converged them, and any other method is a single point on those. This sort of step hasn't been checked against measurements. Where 17 saddles from the same search were set against experiments, mostly for small molecules on silicon and metals, r²SCAN+rVV10's energy from the gas was off by 0.38 eV on average (70% of their mean size), and too low in 16. In a related check of 14 measured bonds of H, O, Cl and I atoms to metals, r²SCAN+rVV10 overbound by a mean 12% (28% in the four with a halogen), where RPBE erred by 5%. RPBE has no dispersion term, so can put a state that dispersion binds, as it does a large adsorbed molecule, far too high. The methods' agreement is therefore also counted without it."], "members": [{"member": "CCl₄", "note": "Its own record lists a doubt. Its path leads to CCl₃ (on 1 Ru) + Cl (on 1 Ru), in a form 2.19 eV above the lowest product found in r²SCAN+rVV10. The barrier to that one wasn't calculated.", "r²SCAN+rVV10": -1.28, "rev-vdW-DF2": -1.12, "RPBE": -0.1}, {"member": "CF₄", "note": "Its own record lists a doubt.", "r²SCAN+rVV10": 1.32, "rev-vdW-DF2": 1.23, "RPBE": 1.71}, {"member": "CHF₃", "note": "Its own record lists a doubt. ", "r²SCAN+rVV10": 1.07, "rev-vdW-DF2": 1.05, "RPBE": 1.56}, {"member": "CH₃Cl", "note": "Its own record lists a doubt.", "r²SCAN+rVV10": -0.05, "rev-vdW-DF2": 0.05, "RPBE": 0.66}, {"member": "CH₃F", "note": "Its own record lists a doubt. Its saddle is very loose, or another motion's. At its highest saddle the molecule is also losing an H, so that isn't the saddle of the named bond's plain splitting.", "r²SCAN+rVV10": 0.17, "rev-vdW-DF2": 0.25, "RPBE": 0.77}, {"member": "ClF₃", "note": "A path with no barrier was found."}, {"member": "Cl₂", "note": "A path with no barrier was found."}, {"member": "HBr", "note": "A path with no barrier was found."}, {"member": "HCl", "note": "A path with no barrier was found."}, {"member": "HF", "note": "Its own record lists a doubt.", "r²SCAN+rVV10": -0.1, "rev-vdW-DF2": -0.06, "RPBE": 0.28}, {"member": "NF₃", "note": "A path with no barrier was found."}, {"member": "SF₆", "note": "Its own record lists a doubt. Its path leads to F (on 1 Al) + SF₅ (on 2 Ru), in a form 2.99 eV above the lowest product found in r²SCAN+rVV10 (one with other fragments). The barrier to that one wasn't calculated.", "r²SCAN+rVV10": 0.03, "rev-vdW-DF2": -0.17, "RPBE": 0.43}, {"member": "XeF₂", "note": "A path with no barrier was found."}], "agreement": {"margin": 0.03, "all methods but RPBE": {"on_each_member's_sign": {"agree": 5, "disagree": 1, "too_close_to_tell": 1}, "on_each_pair's_order": {"agree": 19, "disagree": 2}}, "all methods": {"on_each_member's_sign": {"agree": 4, "disagree": 3}, "on_each_pair's_order": {"agree": 19, "disagree": 2}}, "rev-vdW-DF2 against r²SCAN+rVV10": {"on_each_member's_sign": {"agree": 5, "disagree": 1, "too_close_to_tell": 1}, "on_each_pair's_order": {"agree": 19, "disagree": 2}, "mean_difference": 0.01, "mean_absolute_difference_as_percent_of_the_mean_size": 17.2, "mean_absolute_difference_in_changes_between_members_as_percent_of_their_mean_size": 15.1}, "RPBE against r²SCAN+rVV10": {"on_each_member's_sign": {"agree": 4, "disagree": 2, "too_close_to_tell": 1}, "on_each_pair's_order": {"agree": 20, "disagree": 1}, "mean_difference": 0.593, "mean_absolute_difference_as_percent_of_the_mean_size": 103.2, "mean_absolute_difference_in_changes_between_members_as_percent_of_their_mean_size": 31.3}}}, {"quantity": "the adsorption energy, in eV", "methods_and_checks": ["Plane-wave PAW DFT on slabs in the DFT code, with no zero-point terms. A learned potential proposed the structures, r²SCAN+rVV10 converged them, and any other method is a single point on those. This sort of step hasn't been checked against measurements. Where 17 saddles from the same search were set against experiments, mostly for small molecules on silicon and metals, r²SCAN+rVV10's energy from the gas was off by 0.38 eV on average (70% of their mean size), and too low in 16. In a related check of 14 measured bonds of H, O, Cl and I atoms to metals, r²SCAN+rVV10 overbound by a mean 12% (28% in the four with a halogen), where RPBE erred by 5%. RPBE has no dispersion term, so can put a state that dispersion binds, as it does a large adsorbed molecule, far too high. The methods' agreement is therefore also counted without it."], "members": [{"member": "CCl₄", "note": "Its own record lists a doubt. ", "r²SCAN+rVV10": -1.44, "rev-vdW-DF2": -1.26, "RPBE": -0.19}, {"member": "CF₄", "note": "Its own record lists a doubt.", "r²SCAN+rVV10": -0.23, "rev-vdW-DF2": -0.14, "RPBE": 0.15}, {"member": "CHF₃", "note": "Its own record lists a doubt. ", "r²SCAN+rVV10": -0.28, "rev-vdW-DF2": -0.17, "RPBE": 0.17}, {"member": "CH₃Cl", "note": "Its own record lists a doubt.", "r²SCAN+rVV10": -0.79, "rev-vdW-DF2": -0.68, "RPBE": -0.08}, {"member": "CH₃F", "note": "Its own record lists a doubt. At its highest saddle the molecule is also losing an H, so that isn't the saddle of the named bond's plain splitting.", "r²SCAN+rVV10": -0.39, "rev-vdW-DF2": -0.27, "RPBE": 0.13}, {"member": "HCl", "note": "Its own record lists a doubt.", "r²SCAN+rVV10": -0.49, "rev-vdW-DF2": -0.41, "RPBE": 0.01}, {"member": "HF", "note": "Its own record lists a doubt.", "r²SCAN+rVV10": -0.34, "rev-vdW-DF2": -0.25, "RPBE": -0.02}, {"member": "NF₃", "note": "Its own record lists a doubt.", "r²SCAN+rVV10": -0.72, "rev-vdW-DF2": -0.65, "RPBE": -0.02}, {"member": "SF₆", "note": "Its own record lists a doubt.", "r²SCAN+rVV10": -0.28, "rev-vdW-DF2": -0.2, "RPBE": 0.17}], "agreement": {"margin": 0.03, "all methods but RPBE": {"on_each_member's_sign": {"agree": 9, "disagree": 0}, "on_each_pair's_order": {"agree": 32, "disagree": 0, "too_close_to_tell": 4}}, "all methods": {"on_each_member's_sign": {"agree": 2, "disagree": 4, "too_close_to_tell": 3}, "on_each_pair's_order": {"agree": 27, "disagree": 1, "too_close_to_tell": 8}}, "rev-vdW-DF2 against r²SCAN+rVV10": {"on_each_member's_sign": {"agree": 9, "disagree": 0}, "on_each_pair's_order": {"agree": 32, "disagree": 0, "too_close_to_tell": 4}, "mean_difference": 0.103, "mean_absolute_difference_as_percent_of_the_mean_size": 18.8, "mean_absolute_difference_in_changes_between_members_as_percent_of_their_mean_size": 8.6}, "RPBE against r²SCAN+rVV10": {"on_each_member's_sign": {"agree": 2, "disagree": 4, "too_close_to_tell": 3}, "on_each_pair's_order": {"agree": 28, "disagree": 1, "too_close_to_tell": 7}, "mean_difference": 0.587, "mean_absolute_difference_as_percent_of_the_mean_size": 106.5, "mean_absolute_difference_in_changes_between_members_as_percent_of_their_mean_size": 71.4}}}, {"quantity": "the reaction energy, in eV", "methods_and_checks": ["Plane-wave PAW DFT on slabs in the DFT code, with no zero-point terms. A learned potential proposed the structures, r²SCAN+rVV10 converged them, and any other method is a single point on those. This sort of step hasn't been checked against measurements. Where 17 saddles from the same search were set against experiments, mostly for small molecules on silicon and metals, r²SCAN+rVV10's energy from the gas was off by 0.38 eV on average (70% of their mean size), and too low in 16. In a related check of 14 measured bonds of H, O, Cl and I atoms to metals, r²SCAN+rVV10 overbound by a mean 12% (28% in the four with a halogen), where RPBE erred by 5%. RPBE has no dispersion term, so can put a state that dispersion binds, as it does a large adsorbed molecule, far too high. The methods' agreement is therefore also counted without it. A member's note names its product. In a plain one just one of the gas's bonds has parted, no halogen has taken the site of one of the surface's anions, and no two of those have bonded. A product that has reacted further can lie far lower, and so doesn't compare with plain ones."], "members": [{"member": "CCl₄", "note": "Its own record lists a doubt. Its path ends as CCl₃ (on 1 Ru) + Cl (on 1 Ru), where the CCl₃ is held only through its Cl, with no bond from its C to the surface. It's to the lowest product found, which is at another bond or site than the path. The path's own is -1.30 eV in r²SCAN+rVV10. The lowest product found with no other bond of the gas parted is CCl₃ (on 2 Ru) + Cl (on 1 Al and 2 Ru). At another site the product's fragments didn't hold, but parted further as DFT relaxed them, for a reaction energy of -4.83 eV in r²SCAN+rVV10.", "r²SCAN+rVV10": -3.5, "rev-vdW-DF2": -3.11, "RPBE": -1.66}, {"member": "CF₄", "note": "Its own record lists a doubt. Its path ends as CF₃ (on 2 Ru) + F (on 1 Al and 1 Ru).", "r²SCAN+rVV10": -1.4, "rev-vdW-DF2": -1.18, "RPBE": -0.31}, {"member": "CHF₃", "note": "Its own record lists a doubt. Its path ends as CHF₂ (on 2 Ru) + F (on 1 Al and 1 Ru). It's to the lowest product found, which is at another bond or site than the path. The path's own is -1.28 eV in r²SCAN+rVV10. The lowest product found with no other bond of the gas parted is CHF₂ (on 2 Ru) + F (on 1 Al).", "r²SCAN+rVV10": -1.33, "rev-vdW-DF2": -1.09, "RPBE": -0.25}, {"member": "CH₃Cl", "note": "Its own record lists a doubt. Its path ends as CH₃ (on 1 Al and 2 Ru) + Cl (on 2 Ru).", "r²SCAN+rVV10": -2.42, "rev-vdW-DF2": -2.13, "RPBE": -1.2}, {"member": "CH₃F", "note": "Its own record lists a doubt. At its highest saddle the molecule is also losing an H, so that isn't the saddle of the named bond's plain splitting. Its path ends as CH (on 2 Al and 2 Ru) + F (on 1 Al) + 2 H (each on 1 Al and 2 Ru). That has reacted further, for -3.05 eV in r²SCAN+rVV10, and the value is to the lowest product found that hasn't. The lowest product found with no other bond of the gas parted is CH₃ (on 1 Al and 2 Ru) + F (on 1 Al and 1 Ru).", "r²SCAN+rVV10": -2.09, "rev-vdW-DF2": -1.73, "RPBE": -0.93}, {"member": "ClF₃", "note": "Its own record lists a doubt. The value isn't for a plain product, since three of the gas's bonds have parted. A separate search gave no usable product with just one of the gas's bonds parted. Its path ends as Cl (on 1 Al and 2 Ru) + F (on 1 Al and 2 Ru) + F (on 1 Ru) + F (on 2 Al). It's to the lowest product found, which is at another bond or site than the path. The path's own is -10.35 eV in r²SCAN+rVV10. The lowest product found with the same fragments as the path's end is Cl (on 1 Al and 2 Ru) + F (on 1 Al and 1 Ru) + F (on 2 Al and 1 Ru) + F (on 2 Al).", "r²SCAN+rVV10": -11.67, "rev-vdW-DF2": -10.57, "RPBE": -9.17}, {"member": "Cl₂", "note": "Its own record lists a doubt. Its path ends as 2 Cl (each on 1 Al and 2 Ru). It's to the lowest product found, which is at another bond or site than the path. The path's own is -4.87 eV in r²SCAN+rVV10. The lowest product found is another form of 2 Cl (each on 1 Al and 2 Ru).", "r²SCAN+rVV10": -5.12, "rev-vdW-DF2": -4.63, "RPBE": -3.71}, {"member": "HBr", "note": "Its own record lists a doubt. Its path ends as Br (on 2 Ru) + H (on 2 Ru).", "r²SCAN+rVV10": -2.66, "rev-vdW-DF2": -2.42, "RPBE": -1.84}, {"member": "HCl", "note": "Its own record lists a doubt. Its path ends as Cl (on 2 Ru) + H (on 2 Ru). It's to the lowest product found, which is at another bond or site than the path. The path's own is -2.31 eV in r²SCAN+rVV10. The lowest product found is Cl (on 1 Al and 2 Ru) + H (on 1 Al and 2 Ru).", "r²SCAN+rVV10": -2.39, "rev-vdW-DF2": -2.13, "RPBE": -1.51}, {"member": "HF", "note": "Its own record lists a doubt. Its path ends as F (on 1 Al) + H (on 1 Al and 2 Ru).", "r²SCAN+rVV10": -1.81, "rev-vdW-DF2": -1.5, "RPBE": -1.01}, {"member": "NF₃", "note": "Its own record lists a doubt. The value isn't for a plain product, since two of the gas's bonds have parted. Its path ends as F (on 1 Ru) + NF₂ (on 1 Ru). It's to the lowest product found, which has other fragments than the path's end. The path's own is -2.69 eV in r²SCAN+rVV10. The lowest product found in which two of the gas's bonds have parted is 2 F (each on 1 Al and 1 Ru) + NF (on 1 Al and 2 Ru). The lowest product found with just one bond parted gives -3.68 eV in r²SCAN+rVV10, but has a poor site or pose, and from a better one its fragments parted further as DFT relaxed them.", "r²SCAN+rVV10": -7.34, "rev-vdW-DF2": -6.79, "RPBE": -5.67}, {"member": "SF₆", "note": "Its own record lists a doubt. The value isn't for a plain product, since three of the gas's bonds have parted. A separate search gave no usable product with just one of the gas's bonds parted. Its path ends as F (on 1 Al) + SF₅ (on 2 Ru), where S65–F69 and S65–F70 are stretched by over a fifth, where the SF₅ is held only through its F, with no bond from its S to the surface. It's to the lowest product found, which has other fragments than the path's end. The path's own is -2.98 eV in r²SCAN+rVV10. The lowest product found in which three of the gas's bonds have parted is F (on 1 Al and 1 Ru) + 2 F (each on 2 Al) + SF₃ (on 1 Ru). DFT also met a lower product, in which more of the gas's bonds have parted, for a reaction energy of -11.62 eV in r²SCAN+rVV10.", "r²SCAN+rVV10": -5.97, "rev-vdW-DF2": -5.73, "RPBE": -4.61}, {"member": "XeF₂", "note": "Its own record lists a doubt. Its path ends as F (on 2 Al) + XeF (on 1 Ru). It's to the lowest product found, which is at another bond or site than the path. The path's own is -3.06 eV in r²SCAN+rVV10. r²SCAN+rVV10 chose that product, and in rev-vdW-DF2 and RPBE the record's other one is lower. The lowest product found with no other bond of the gas parted is F (on 1 Al and 2 Ru) + XeF (on 2 Ru).", "r²SCAN+rVV10": -3.16, "rev-vdW-DF2": -2.78, "RPBE": -2.03}], "agreement": {"margin": 0.03, "all methods but RPBE": {"on_each_member's_sign": {"agree": 13, "disagree": 0}, "on_each_pair's_order": {"agree": 77, "disagree": 0, "too_close_to_tell": 1}}, "all methods": {"on_each_member's_sign": {"agree": 13, "disagree": 0}, "on_each_pair's_order": {"agree": 74, "disagree": 3, "too_close_to_tell": 1}}, "rev-vdW-DF2 against r²SCAN+rVV10": {"on_each_member's_sign": {"agree": 13, "disagree": 0}, "on_each_pair's_order": {"agree": 77, "disagree": 0, "too_close_to_tell": 1}, "mean_difference": 0.39, "mean_absolute_difference_as_percent_of_the_mean_size": 10.0, "mean_absolute_difference_in_changes_between_members_as_percent_of_their_mean_size": 7.1}, "RPBE against r²SCAN+rVV10": {"on_each_member's_sign": {"agree": 13, "disagree": 0}, "on_each_pair's_order": {"agree": 74, "disagree": 3, "too_close_to_tell": 1}, "mean_difference": 1.3, "mean_absolute_difference_as_percent_of_the_mean_size": 33.3, "mean_absolute_difference_in_changes_between_members_as_percent_of_their_mean_size": 16.7}}}]}